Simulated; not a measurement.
{"material": "amorphous Ta₂O₅", "defect": "Sc in place of Ta", "method": "These results are calculated by density functional theory, in the hybrid HSE06 unless a key names another functional. The film is modelled by 6 periodic cells, with no surface, which were chosen from 8 for a low energy and a wide gap. First the learned potential PET-MAD-S 1.6 quenched them from the melt at about 70 K/ps, with springs to keep hot anions from pairing. r²SCAN then aged each by keeping whichever of over 100 local disturbances lowered it, and r²SCAN+rVV10 relaxed it to zero stress. Plain r²SCAN then relaxed its atoms once more. Each site is a random Ta atom of a cell. The film only relaxes about the defect, and isn't melted or annealed with it, so an impurity that was there during growth may be bonded otherwise. Our plane-wave PAW DFT code relaxed each charge at fixed volume and spin, first in r²SCAN (500 eV) from distorted starts and from the neighbouring charges' structures, and then in HSE06 (450 eV) from the best of those, at Γ. Spin–orbit coupling and zero-point motion are left out. Charged cells have Kumagai and Oba's correction, and vertical levels that of Gake et al., both in our own code, with the film's dielectric constants from perturbation theory in r²SCAN, at Γ in one to three of its cells.", "known_error": "In our tests, mostly on vacancies, H and main-group guests in oxides and nitrides, a site's thermodynamic level in HSE06 moved by 0.05 eV in VASP at the same structures (root mean square), by 0.2 in a cell four times as large, and by 0.2 with 60% more starts, which moved a mean of six sites by 0.1. Most hardly moved, and a few by 1 eV or more. Those starts moved HSE06's vertical levels by 0.4 eV, and formation energies in both HSE06 and r²SCAN by 0.2, apart from two sites in Si₃N₄. Where we compared them, HSE06's gaps of such cells lay from about 1.5 eV under measured ones (SiO₂ and AlN) to about 1 over (Nb₂O₅), so whether a level near an edge is in a real film's gap isn't settled.", "check_against_measurements": "In HSE06, eleven vertical levels in amorphous oxides were 0.9 eV from measured absorption, photoemission and detrapping energies (root mean square), which misses our bar of 0.6, though an absorption also has the attraction that these leave out. The error in a change was 1.2 eV, against 2.1 for predicting none. HSE06's thermodynamic levels in two silicate glasses failed against redox potentials in melts: under 80% of pairs were in order, and changes were worse than predicting none. A melt compensates each charge and these cells don't, and the errors follow the defect's charge, by about 1 eV for each unit.", "definitions": "A level is the Fermi level at which two relaxed charges are equal in energy, whatever barrier lies between them. A vertical level keeps the atoms of its first charge, and has no attraction between electron and hole. Each method's edges are its own highest filled and lowest empty levels of the same cell with nothing added. They can be tail states, and they and the film's own traps can lie on the miscoordinated atoms that a fast quench leaves. U is the level at which a charge gains an electron less that at which it loses one. It is given only at sites where every carrier is on or beside the defect, and the spin on the Sc changes in both steps with no bond between anions made or broken, so its mean needn't be the difference of the mean levels. A carrier counts as spread if under about half of it lies in a sphere of 15 atoms' volume. So small a cell can't hold a shallow, hydrogen-like state. A state with no unpaired electron is spin-restricted. Each method has its own state of each charge, which is the lowest that it found, except that one with a spread carrier has to be 0.7 eV lower to count, and one with a carrier trapped elsewhere 0.5 eV. Charges that weren't tried can be lower, as the film itself can trap further carriers. A bond is any contact within 0.45 Å of the covalent radii's sum that no third atom bridges at over 80°. Formation energies have the Fermi level at the method's own valence edge, and exchange atoms with hcp Sc and bcc Ta. They leave out what the glass itself gained, where undoing the defect shows a gain. If the Sc held all the change, its formal valence would be the charge plus 5. An atom's spin or share is that in its Voronoi cell.", "charges_tried": ["0", "−1", "−2"], "site": "2 of 6", "place_angstrom": [5.98, 8.61, 1.94], "bonds_of_the_Ta_that_was_there_in_r2scan": "O at 1.83, O at 1.90, O at 1.94, O at 1.99, O at 2.10, O at 2.33 Å", "the_host_cells_atoms_by_number_of_bonds_in_r2scan": {"O": {"2": 39, "3": 36}, "Ta": {"5": 3, "6": 19, "7": 7, "8": 1}}, "structure_before_relaxing_made_from_the_r2scan_host": {"lattice_angstrom": [[10.972, 0.326, 0.178], [0.326, 10.692, 0.306], [0.178, 0.302, 11.403]], "positions_angstrom": {"O1": [9.12, 1.11, 5.41], "O2": [6.64, 9.66, 9.04], "O3": [6.94, 6.23, 7.43], "O4": [2.41, 11.3, 6.2], "O5": [-0.69, 6.85, 5.86], "O6": [0.71, 10.57, 8.87], "O7": [4.7, 2.61, 10.35], "O8": [5.0, 7.22, 8.99], "O9": [5.05, 10.96, 4.93], "O10": [4.13, 5.21, 5.41], "O11": [1.78, 2.2, 9.85], "O12": [7.24, 2.14, 0.61], "O13": [6.12, 8.64, 3.87], "O14": [2.3, 6.56, 7.61], "O15": [3.1, 6.68, 10.69], "O16": [1.21, -0.17, 0.06], "O17": [9.2, 5.9, 4.28], "O18": [11.85, 8.94, 10.78], "O19": [10.72, 2.73, 11.84], "O20": [6.11, 3.66, 3.48], "O21": [3.36, 7.73, 4.37], "O22": [10.75, 1.38, 3.61], "O23": [0.74, 7.41, 3.54], "O24": [1.09, 4.45, 0.43], "O25": [10.9, 8.22, 8.24], "O26": [6.83, 5.93, 4.72], "O27": [7.34, 10.65, 6.46], "O28": [9.76, 2.86, 9.66], "O29": [2.49, 4.42, 9.53], "O30": [5.36, 8.13, 11.57], "O31": [5.08, 6.54, 2.51], "O32": [4.83, 9.87, 7.11], "O33": [9.37, 0.71, 1.64], "O34": [8.5, 4.32, 6.14], "O35": [7.92, 8.31, 6.05], "O36": [9.06, 9.84, 4.25], "O37": [0.17, 4.16, 8.31], "O38": [1.68, 2.04, 1.8], "O39": [10.62, 2.53, 6.91], "O40": [9.73, 5.13, 11.0], "O41": [7.64, 4.14, 8.94], "O42": [5.32, 7.67, 6.09], "O43": [-1.21, 10.54, 10.7], "O44": [2.3, 7.06, 1.43], "O45": [9.37, 5.84, 7.84], "O46": [1.03, 5.11, 5.94], "O47": [9.27, 8.24, 10.52], "O48": [0.05, 4.51, 2.79], "O49": [8.17, 2.11, 7.61], "O50": [3.13, 0.96, 8.37], "O51": [4.05, 9.06, 2.14], "O52": [7.53, 6.54, 10.31], "O53": [1.52, 9.93, 2.88], "O54": [2.13, 5.14, 3.78], "O55": [3.35, 3.11, 3.4], "O56": [2.87, 3.1, 7.06], "O57": [10.34, 6.9, 1.13], "O58": [4.72, 1.64, 1.7], "O59": [1.23, 2.74, 4.7], "O60": [5.44, 5.37, 10.97], "O61": [3.26, 9.29, 9.56], "O62": [6.61, 10.23, 1.36], "O63": [3.38, 4.55, 1.39], "O64": [5.05, 10.72, 10.9], "O65": [4.38, 2.5, 5.35], "O66": [4.72, 4.62, 8.47], "O67": [7.19, 1.25, 9.94], "O68": [7.52, 7.62, 1.45], "O69": [7.94, 5.13, 1.75], "O70": [11.21, 10.17, 6.13], "O71": [0.66, 6.06, 9.71], "O72": [6.82, 1.14, 3.43], "O73": [8.72, 3.01, 3.49], "O74": [9.09, 10.19, 8.16], "O75": [5.35, 1.66, 7.69], "Ta76": [2.46, 8.34, 2.86], "Ta77": [4.45, 6.31, 12.17], "Ta78": [7.82, 4.61, 3.48], "Ta79": [5.12, 9.08, 9.89], "Ta80": [0.24, 5.82, 4.24], "Ta81": [0.33, 6.09, 7.58], "Ta82": [2.77, 3.79, 5.21], "Ta83": [0.95, 6.64, -0.04], "Ta84": [8.39, 6.34, 6.15], "Ta85": [1.78, 3.88, 2.24], "Ta86": [0.42, 0.71, 1.55], "Ta87": [5.6, 1.16, 0.05], "Ta88": [11.29, 4.23, 10.46], "Ta89": [8.83, 1.56, -0.27], "Ta90": [9.37, 9.85, 6.15], "Ta91": [8.78, 6.74, 11.74], "Ta92": [8.68, 1.03, 3.46], "Ta93": [0.26, 1.14, 5.36], "Ta94": [10.26, 9.46, 9.58], "Ta95": [5.11, 2.06, 3.51], "Ta96": [3.45, 2.87, 8.94], "Ta97": [7.32, 11.47, 8.37], "Ta98": [3.45, 6.04, 8.92], "Ta99": [6.5, 5.53, 9.11], "Ta100": [6.09, 9.38, 5.7], "Ta101": [3.84, 0.93, 6.44], "Ta102": [4.97, 6.63, 4.59], "Ta103": [2.15, 10.82, 9.91], "Ta104": [9.28, 3.69, 7.79], "Sc105": [5.98, 8.61, 1.94]}}, "gap_in_hse06_ev": 4.84, "gap_in_r2scan_ev": 3.73, "levels": [{"charges": "0/−1", "above_valence_edge_in_hse06_ev": 1.9, "below_conduction_edge_in_hse06_ev": 2.94, "above_valence_edge_in_r2scan_ev": 0.94, "notes_on_hse06": ["Here the spin changes on the atoms beside the Sc, and hardly on the Sc itself."]}, {"charges": "−1/−2", "above_valence_edge_in_hse06_ev": 1.28, "below_conduction_edge_in_hse06_ev": 3.56, "above_valence_edge_in_r2scan_ev": 0.55, "notes_on_hse06": ["Here the spin changes on the atoms beside the Sc, and hardly on the Sc itself."]}, {"charges": "0/−2", "above_valence_edge_in_hse06_ev": 1.59, "below_conduction_edge_in_hse06_ev": 3.25, "above_valence_edge_in_r2scan_ev": 0.75}], "vertical_levels": [{"from_charge": "−1", "to_charge": "−2", "above_valence_edge_in_hse06_ev": 3.25, "below_conduction_edge_in_hse06_ev": 1.59}], "states_in_hse06": [{"charge": "0", "unpaired_electrons": 0, "carriers": "on or beside the defect", "lowest_of_the_charges_tried_at_fermi_levels": "below 1.59 eV", "formation_energy_in_r2scan_ev": 2.61, "bonds_of_the_added_Sc": "O at 2.00, O at 2.01, O at 2.06, O at 2.13, O at 2.13, O at 2.20 Å", "new_bonds_between_anions": ["O62–O64 at 1.46 Å"], "other_minima": [{"uncorrected_energy_over_this_in_hse06_ev": 0.31, "unpaired_electrons": 0}, {"uncorrected_energy_over_this_in_hse06_ev": 1.02, "unpaired_electrons": 2}], "unpaired_electrons_tried_in_either_method": [0, 2], "starts": {"HSE06": 3, "r²SCAN": 19}, "largest_force_ev_per_angstrom": 0.022, "relaxed_positions_of_atoms_that_moved_over_0.15_angstrom": {"O2": [6.64, 9.76, 9.16], "O13": [6.01, 8.59, 4.01], "O53": [1.36, 9.85, 2.83], "O61": [3.45, 9.49, 9.85], "O62": [6.32, 10.19, 0.79], "O64": [5.36, 10.66, 11.3], "O67": [7.26, 1.39, 9.95], "O68": [7.65, 7.78, 1.43], "Ta79": [5.2, 8.9, 9.89], "Ta87": [5.7, 1.43, 0.08], "Ta91": [8.73, 6.9, 11.8], "Sc105": [5.88, 8.5, 2.01]}}, {"charge": "−1", "unpaired_electrons": 1, "carriers": "on or beside the defect", "formation_energy_in_r2scan_ev": 3.55, "correction_included_in_hse06_ev": 0.16, "bonds_of_the_added_Sc": "O at 1.96, O at 2.03, O at 2.04, O at 2.15, O at 2.15, O at 2.33 Å", "atoms_with_most_spin": [{"atom": "O68", "spin": 0.89, "from_the_added_atom_angstrom": 2.2, "bonds": "Ta at 2.05, Sc at 2.15 Å"}], "other_minima": [{"uncorrected_energy_over_this_in_hse06_ev": 0.09, "unpaired_electrons": 1}], "unpaired_electrons_tried_in_either_method": [1], "starts": {"HSE06": 3, "r²SCAN": 11}, "largest_force_ev_per_angstrom": 0.02, "relaxed_positions_of_atoms_that_moved_over_0.15_angstrom": {"O13": [5.99, 8.61, 4.0], "O51": [3.9, 9.18, 2.18], "O53": [1.33, 9.85, 2.82], "O62": [6.73, 10.28, 1.28], "O68": [7.69, 7.63, 1.48], "O69": [7.85, 5.31, 1.74], "Ta87": [5.69, 1.07, 0.13], "Ta91": [8.87, 6.64, 11.65]}}, {"charge": "−2", "unpaired_electrons": 0, "lowest_of_the_charges_tried_at_fermi_levels": "above 1.59 eV", "formation_energy_in_r2scan_ev": 4.1, "correction_included_in_hse06_ev": 0.41, "bonds_of_the_added_Sc": "O at 1.96, O at 2.02, O at 2.05, O at 2.08, O at 2.15, O at 2.37 Å", "unpaired_electrons_tried_in_either_method": [0], "starts": {"HSE06": 2, "r²SCAN": 8}, "largest_force_ev_per_angstrom": 0.038, "relaxed_positions_of_atoms_that_moved_over_0.15_angstrom": {"O13": [6.0, 8.6, 3.99], "O51": [3.92, 9.16, 2.18], "O53": [1.35, 9.86, 2.84], "O62": [6.7, 10.33, 1.31]}}]}